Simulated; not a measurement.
{"formula": "BaSbF7", "space_group": "P-1", "property": "quasiparticle band gap", "method": {"name": "G₀W₀ from r²SCAN, without phonons or spin–orbit coupling, but for the values that name the coupling", "program": "dft", "known_error": "In our tests on 11 crystals to which it gave over 7 eV, G₀W₀ from r²SCAN missed the measured band gap by 0.45 eV on average and by up to 0.9, and was too wide in all five oxides and too narrow in three of four fluorides."}, "notes": ["For the gap with spin–orbit coupling, each band edge is moved as the coupling moves it in r²SCAN.", "Excitons absorb light below this gap: in our calculations on halides by 0.1 eV in a network with a narrow gap, as in PbI₂, and by 0.5 to 2.3 eV where the gap is wide or the complexes are separate, as in NaCl, LiF and Cs₂TiBr₆.", "The DFT code gives the quasiparticle levels, and our own scripts extrapolate them in plane waves and k-points and interpolate them onto a denser mesh of k-points.", "Coordinates of k are in the reciprocal axes of the conventional cell."], "caution": "Some of these results are doubtful; see the notes after them.", "values": {"band_gap_eV": 8.02, "gap_type": "direct, or nearly so", "valence_top_at": "Γ", "conduction_bottom_at": "Γ", "least_direct_gap_eV": 8.02, "numerical_error_eV": 0.09, "quasiparticle_weight_at_valence_top": 0.8, "quasiparticle_weight_at_conduction_bottom": 0.87, "gap_between_the_same_states_in_r²SCAN_eV": 4.34, "gap_between_the_same_states_with_bare_exchange_eV": 15.9, "band_gap_with_spin_orbit_eV": 8.02, "least_direct_gap_with_spin_orbit_eV": 8.02}, "structure": {"cell": {"a": 4.814, "b": 7.635, "c": 7.823, "alpha": 107.24, "beta": 102.82, "gamma": 90.29}, "sites": [["Ba", "2i", 0.1641, 0.3441, 0.2804], ["Sb", "2i", 0.3541, 0.1822, 0.7834], ["F", "2i", 0.0667, 0.0553, 0.8434], ["F", "2i", 0.1143, 0.1814, 0.5569], ["F", "2i", 0.2111, 0.4054, 0.9062], ["F", "2i", 0.2892, 0.5657, 0.6055], ["F", "2i", 0.3516, 0.6897, 0.2654], ["F", "2i", 0.4107, 0.8027, 0.9815], ["F", "2i", 0.4892, 0.9537, 0.6758]], "relaxed_in": "r²SCAN", "starting_structure": "a guess, made by putting other elements into another crystal's structure, and relaxing or resizing it with learned potentials"}, "ground_state": {"method": "r²SCAN", "program": "dft", "energy_above_hull_meV_per_atom": 0, "band_gap_eV": 4.34, "band_gap_with_spin_orbit_eV": 4.34, "magnetic_order": "none"}, "notes_on_the_results": {"notes": ["Other k-points, in another valley or along a flat band, lie so near an edge in energy that whether the gap is direct is too close to tell. Taken at face value, the valence band is about as high at the zone-boundary point k = (0, 0, 0.5) as at Γ.", "On 20 k-points, with the screening and the empty bands cut off at 100 eV, G₀W₀'s gap is an unconverged 7.81 eV. Extrapolating the mesh, from 12 and 20 points, changes that by −0.02 eV. Extrapolating the basis, by runs with harder PAW files and cutoffs of up to 260 eV on a coarser mesh, and by a remainder that is fitted to higher cutoffs in small cells, changes it by +0.24 eV. The numerical error is about ±0.09 eV, mostly from the basis.", "Leaving out phonons usually makes so wide a gap wider than the real one, but G₀W₀ itself can fall short here, and the two errors then partly cancel: against measured gaps with the phonons' narrowing removed, G₀W₀ from r²SCAN was 0.3 eV too narrow in MgO and 0.9 in LiF.", "Spin–orbit coupling changes r²SCAN's gap by under 0.02 eV."]}, "run_times": {"this_property": ["G₀W₀@r²SCAN quasiparticle energies with their ground state, 3 runs (18 atoms): from 10 s (12 k-points, 680 bands, 100 eV screening cutoff) to 52 s (2 k-points, 2,622 bands, 260 eV screening cutoff) on 16 vCPUs, summing to 76 s.", "G₀W₀@r²SCAN quasiparticle energies with their ground state, 3 runs (18 atoms, 2 k-points): from 16 s (680 bands, 100 eV screening cutoff) to 1.7 min (1,365 bands, 165 eV screening cutoff) on 4 vCPUs (Intel Xeon), summing to 2.8 min.", "r²SCAN single point with band energies (18 atoms, 45 k-points, bands at 13 k-points): 18 s on 4 vCPUs (Intel Xeon).", "r²SCAN+SOC single point with band energies (18 atoms, 45 k-points, with a search for the band edges over many further k-points): 16 s on 16 vCPUs (AMD EPYC).", "Together these used 37 vCPU-minutes."]}}